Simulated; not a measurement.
{"formula": "K2AlF5·H2O", "space_group": "Cmcm", "property": "orbital make-up of the electronic states", "method": {"name": "r²SCAN, with Löwdin's projections of the states", "program": "our DFT code", "known_error": "In our tests on 61 crystals, our DFT code and VASP agreed within 0.05 eV on a centre and 1 point on a share nine times in ten, but another choice of orbitals often changes a share by 10 to 60% of itself, and typically moves a centre by 0.1 eV, or by 0.3 for an early metal's d and 0.7 for a metal's p."}, "notes": ["Our DFT code projects the states on free atoms' orbitals, made orthogonal by Löwdin's method, and our own script averages over energy, so counts and shares are approximate.", "A shell's centre is the mean energy of the middle 80% of its filled states, over all its element's atoms, and its marks are the means around their 10% and 90% points. Its count includes its share of the bonds, so a formally empty shell has one too.", "What a shell has below the lowest energy that is counted, as in the 2s bands of N, O and F, is left out, so its count can be short.", "Energies are from the valence-band top, and states are counted down to −12 eV, or −17 for K 3p. A shell may have gaps between its marks, so its centre is a mean and needn't be a level. Weight in a distant band can pull a mark far out, and the centre too.", "The shares of the highest filled and the lowest empty state are means over any states that are degenerate with them. Those within 0.3 eV can differ, since a flatter band nearby can outweigh that state.", "The remaining notes are on the crystal's structure and ground state.", "The gap in r²SCAN is typically 20 to 30% too narrow, by our tests."], "caution": "Some of these results are doubtful; see the notes after them.", "structure": {"cell": {"a": 9.045, "b": 7.992, "c": 7.489}, "sites": [["K", "8g", 0.2161, 0.2809, 0.25], ["Al", "4a", 0, 0, 0], ["O", "4c", 0, 0.5315, 0.25], ["H", "8f", 0, 0.3938, 0.6474], ["F", "4c", 0, 0.0016, 0.25], ["F", "8e", 0.1967, 0, 0], ["F", "8f", 0, 0.2238, 0.5]], "relaxed_in": "r²SCAN", "starting_structure": "a measured one from the Crystallography Open Database"}, "values": {"filled_shells": {"K 3p": {"electrons_per_atom": 6.0, "centre_eV": -10.01, "lower_mark_eV": -10.1, "upper_mark_eV": -9.9}, "Al 3p": {"electrons_per_atom": 0.5, "centre_eV": -3.82, "lower_mark_eV": -6.6, "upper_mark_eV": -2.2}, "O 2p": {"electrons_per_atom": 5.1, "centre_eV": -2.1, "lower_mark_eV": -5.9, "upper_mark_eV": -0.1}, "H 1s": {"electrons_per_atom": 0.3, "centre_eV": -5.54, "lower_mark_eV": -6.2, "upper_mark_eV": -3.0}, "F 2p": {"electrons_per_atom": 5.7, "centre_eV": -2.19, "lower_mark_eV": -4.2, "upper_mark_eV": -1.0}}, "shares_within_0.3_eV_of_the_valence_band_top_percent": {"O 2p": 92, "F 2p": 6, "the rest": 2}, "shares_within_0.3_eV_of_the_conduction_band_bottom_percent": {"H 1s": 8, "F 2p": 1, "O 2p": 1, "Al 3p": 1, "the rest": 90}, "shares_of_the_highest_filled_state_percent": {"O 2p": 94, "F 2p": 4, "the rest": 2}, "shares_of_the_lowest_empty_state_percent": {"H 1s": 7, "O 2p": 1, "the rest": 92}}, "ground_state": {"method": "r²SCAN", "program": "our DFT code", "energy_above_hull_meV_per_atom": 0, "magnetic_order": "none"}, "notes_on_the_results": {"notes": ["The highest energy at which K 3p holds most of the states is −9.86 eV, and the next band begins 3.45 eV above that.", "The rest of the states lies in shells that aren't named, such as most elements' outer s, or in no orbital, as between the atoms. At the conduction-band bottom it is so large that the named shells are a poor description. Most metals' empty p shells aren't projected on, so their neighbours' counts and shares take in part of that weight."]}, "run_times": {"this_property": ["Our DFT code, r²SCAN single point with density of states (22 atoms, 100 k-points, 800-point k-mesh for the density of states): 23 s on 16 vCPUs (AMD EPYC)."]}}